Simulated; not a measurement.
{"formula": "Tb2InGe2", "space_group": "P4/mbm", "property": "optical response and colour of a metal", "method": {"name": "r²SCAN", "program": "our DFT code", "known_error": "In our tests on 21 metals, its reflectance near 633 nm missed the measured one by 4 percentage points in the median, but by 19 to 28 in copper, TiN and AuAl₂, and in an earlier test by 38 in VN."}, "notes": ["The spectrum is that of independent particles, without local fields or spin–orbit coupling. The free electrons' damping isn't calculated, but taken as 0.1 eV. The transitions between bands are smeared by 0.1 eV, and their lifetimes, which would smooth peaks and dips, are left out.", "A reflectance is a flat surface's at normal incidence, and the colour is that of its mirror reflection in daylight. They and ε are means over polarisations. The film is free-standing and has that mean ε, and the sunlight is AM1.5G. The sphere is far smaller than the wavelength, and a value for a range is a mean over photon energy. The dip is the lowest clear local minimum from 390 to 750 nm, and its place is only rough.", "The 4f electrons of Tb are held in the core, so every transition from or to them is missing.", "The lowest plasmon is taken as the first energy at which ε₁ rises through zero with an ε₂ under 2, or under 5 if that zero is sharp. The strongest peak of energy loss can lie far higher. Over 8 eV ε₁ often grazes zero, so the plasmon can be many eV wide, and another zero could have counted. Its energy hasn't been tested against measurement.", "The remaining notes are on the crystal's structure and ground state.", "Tb is calculated as trivalent, with its 4f electrons held in the core, so their moment and levels are left out. Its PAW file is pslibrary's, regenerated with an added f projector that was set by agreement with VASP."], "values": {"unscreened_plasma_energy_of_free_electrons_eV": 3.6, "least_unscreened_plasma_energy_over_polarisations_eV": 3.4, "polarisation_of_plasmon_and_onset": "along c", "lowest_plasmon_eV": 14.66, "interband_onset_eV": null, "reflectance_percent": {"450 nm": 53, "550 nm": 51, "633 nm": 58, "650 nm": 58}, "permittivity_at_633_nm": {"ε1": 0.85, "ε2": 28}, "dip_in_reflectance": {"wavelength_nm": 530, "reflectance_percent": 50}, "interband_ε2": {"0.5 eV": 31, "0.75 eV": 25, "1 eV": 28, "1.25 eV": 29, "1.5 eV": 24, "2 eV": 25, "3 eV": 20, "5 eV": 8.0}, "colour_CIELAB": {"L*": 78, "a*": 5, "b*": -1, "C*": 5}, "sunlight_absorbed_by_an_opaque_piece_percent": 45, "daylight_through_a_10_nm_film_percent": 21, "width_of_hyperbolic_range_eV": 0.0, "absorption_of_a_small_sphere_in_water_um2_per_um3": {"400 to 700 nm": 12, "700 to 1350 nm": 4.4}, "mean_interband_ε2_from_800_to_2500_nm": 27}, "structure": {"cell": {"a": 7.365, "c": 4.205}, "sites": [["Tb", "4g", 0.1789, 0.6789, 0], ["In", "2b", 0, 0, 0.5], ["Ge", "4h", 0.3795, 0.8795, 0.5]], "relaxed_in": "r²SCAN", "starting_structure": "a measured one from the Crystallography Open Database"}, "ground_state": {"method": "r²SCAN", "program": "our DFT code", "energy_above_hull_meV_per_atom": 0, "magnetic_order_without_4f_moments": "none"}, "notes_on_the_results": {"notes": ["The free electrons' plasma energy is 3.60 eV (3.4 across c and 4.0 along c). The plasmon is given for light polarised along c, where the crystal conducts best. That polarisation's ε₁ first rises through zero at 0.98 eV, but with an ε₂ of 16 that is too damped to count as a plasmon. The lowest zero that is sharp, or has little loss, is the plasmon at 14.66 eV.", "Up to 8 eV, the mean ε₂ of the transitions between bands has a local peak of 29 at 1.8 eV. For light polarised along c, the ε₂ of the transitions between bands is already over 1 at 0.3 eV, the lowest energy that is looked at, so no onset is given. A clear window, in which it stays under 1 just above the plasmon, is looked for only where the plasmon lies under 5 eV.", "At 633 nm, by axis, ε is 2.3 + 31i across c and −2.1 + 21i along c. Depending on the polarisation, it reflects 60% across c and 56% along c, a contrast of 3 points by the unrounded values.", "The absorption of a small sphere of it in water has no strong, clear peak between 0.5 and 5 eV, but rises to 67 μm² per μm³ by 5 eV. The sphere's plasmon needs ε₁ near −3.5 and a small ε₂.", "From 3.06 eV to 4.67 eV, ε₁ is negative for one polarisation and positive for another, and that is the widest of several such stretches. But to count as hyperbolic it has to be larger in size than ε₂ in both, and no such range is 0.05 eV wide. Within that stretch it comes nearest at 3.76 eV, where ε is −7.2 + 14i across c and 3.6 + 11i along c."]}, "run_times": {"this_property": ["Our DFT code, r²SCAN single point with independent-particle optics (10 atoms, 250 k-points, 85 empty bands): 9.7 min on 4 vCPUs (AMD EPYC 9R45)."]}}